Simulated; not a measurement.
{"formula": "SrLaPt", "space_group": "Pmmn", "property": "plasma frequency and Fermi velocity", "method": {"name": "r²SCAN+rVV10", "program": "The DFT code and BoltzTraP2 26.3.1", "known_error": "In our tests on 28 metals, its plasma frequencies missed the measured ones by 13% in the median and were mostly too high, most of all in the magnets Fe and FeSn, at 1.7 and 2.6 times the measured."}, "notes": ["BoltzTraP2 interpolated the bands from 432 irreducible k-points. The sums over the Fermi surface are at 300 K, without spin–orbit coupling. The plasma frequency is Drude's, unscreened. All electrons are taken to have one mean free path λ, which isn't calculated. Correlations that make electrons heavier are left out."], "structure": {"origin_choice": 2, "cell": {"a": 4.409, "b": 5.789, "c": 8.595}, "sites": [["Sr", "2a", 0.25, 0.25, 0.1272], ["La", "2a", 0.25, 0.25, 0.5957], ["Pt", "2b", 0.25, 0.75, 0.6319]], "relaxed_in": "r²SCAN+rVV10", "starting_structure": "a calculated one from the Open Quantum Materials Database"}, "values": {"plasma_frequency_eV": 3.23, "rms_fermi_velocity_1e5_m_per_s": 4.43, "resistivity_times_mean_free_path_1e-16_ohm_m2": 22.3, "lowest_plasma_frequency_eV": 2.62, "highest_plasma_frequency_eV": 3.74, "resistivity_times_mean_free_path_along_best_axis_1e-16_ohm_m2": 17.7, "resistivity_times_mean_free_path_along_worst_axis_1e-16_ohm_m2": 31.2}, "ground_state": {"method": "r²SCAN+rVV10", "program": "dft", "energy_above_hull_meV_per_atom": 36, "magnetic_order": "none"}, "notes_on_the_results": {"notes": ["The plasma frequency is 3.74 eV along b, 3.23 along a and 2.62 along c, with a root mean square of 3.23. On their own k-mesh, these sums have 0.74 states per eV and atom at the Fermi level.", "The resistivity times λ is 17.7 × 10⁻¹⁶ Ω m² along b, 21.8 along a and 31.2 along c, with a harmonic mean of 22.3."]}, "run_times": {"this_property": ["r²SCAN+rVV10 single point with band energies (6 atoms, 210 k-points, bands at 72 k-points): 28 s on 4 vCPUs (AMD EPYC).", "r²SCAN+rVV10 single point with band energies, 4 runs (6 atoms, 210 k-points): from 14 s to 17 s (both of those: bands at 320 k-points) on 16 vCPUs (AMD EPYC), summing to 61 s.", "BoltzTraP2, band interpolation and Boltzmann transport, 3 runs (6 atoms): from 3 s (5 bands, 72 irreducible k-points) to 4 s (7 bands, 432 irreducible k-points) on 4 vCPUs (AMD EPYC), summing to 10 s.", "Together these used 19 vCPU-minutes."]}}